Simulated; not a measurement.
{"formula": "Cu2Mo3Se4", "space_group": "P-1", "property": "electric field gradients and quadrupole couplings", "method": {"name": "r²SCAN", "program": "dft", "known_error": "In our tests on 74 crystals, 83 quadrupole couplings of various elements lay typically 10% from the measured ones, and within 25% four times in five, though small ones can be far off."}, "notes": ["The gradients are for atoms at rest. Vzz is the tensor's principal value of largest size. A coupling is the size of eQVzz/h, for the isotope's tabulated quadrupole moment Q (Stone, IAEA, INDC(NDS)-0833, 2021). A site's number counts its element's sites in the structure's order."], "caution": "Some of these results are doubtful; see the notes after them.", "structure": {"cell": {"a": 6.889, "b": 6.913, "c": 7.975, "alpha": 74.23, "beta": 75.21, "gamma": 85.88}, "sites": [["Cu", "2i", 0.1336, 0.2322, 0.4192], ["Cu", "2i", 0.2315, 0.8656, 0.4823], ["Mo", "2i", -0.0002, 0.0007, 0.7652], ["Mo", "2i", 0.0761, 0.7251, 0.0441], ["Mo", "2i", 0.2732, 0.0747, 0.9202], ["Se", "2i", 0.1904, 0.3491, 0.6546], ["Se", "2i", 0.2045, 0.338, 0.1024], ["Se", "2i", 0.34, 0.7939, 0.1997], ["Se", "2i", 0.3465, 0.8058, 0.7453]], "relaxed_in": "r²SCAN", "starting_structure": "a measured one from the Crystallography Open Database"}, "values": {"sites": {"Cu1": {"Vzz_1e21_V_per_m2": -5.04, "asymmetry": 0.12, "Vzz_axis": "along c", "isotope": "63Cu", "quadrupole_coupling_size_MHz": 26.8, "highest_NQR_line_MHz": 13.4}, "Cu2": {"Vzz_1e21_V_per_m2": -4.98, "asymmetry": 0.15, "Vzz_axis": "along c", "isotope": "63Cu", "quadrupole_coupling_size_MHz": 26.5, "highest_NQR_line_MHz": 13.3}, "Mo1": {"Vzz_1e21_V_per_m2": -4.08, "asymmetry": 0.15, "isotope": "95Mo", "quadrupole_coupling_size_MHz": 2.17, "highest_NQR_line_MHz": 0.648}, "Mo2": {"Vzz_1e21_V_per_m2": 3.04, "asymmetry": 0.91, "isotope": "95Mo", "quadrupole_coupling_size_MHz": 1.62, "highest_NQR_line_MHz": 0.434}, "Mo3": {"Vzz_1e21_V_per_m2": 1.75, "asymmetry": 0.65, "isotope": "95Mo", "quadrupole_coupling_size_MHz": 0.932, "highest_NQR_line_MHz": 0.261}, "Se1": {"Vzz_1e21_V_per_m2": -10.4, "asymmetry": 0.84}, "Se2": {"Vzz_1e21_V_per_m2": -7.63, "asymmetry": 0.64}, "Se3": {"Vzz_1e21_V_per_m2": -9.08, "asymmetry": 0.45}, "Se4": {"Vzz_1e21_V_per_m2": 9.61, "asymmetry": 0.97}}}, "ground_state": {"method": "r²SCAN", "program": "dft", "energy_above_hull_meV_per_atom": 36, "magnetic_order": "none"}, "notes_on_the_results": {"notes": ["By Löwdin's projections, Cu1's d orbitals hold 9.77 electrons, and dxy + dx²−y² − (dxz + dyz)/2 − dz² is +0.10, with z along the axis of Vzz; Cu2's d orbitals hold 9.77 electrons, and dxy + dx²−y² − (dxz + dyz)/2 − dz² is +0.10, with z along the axis of Vzz. These counts move charge from anions to cations, so they compare only between sites with like neighbours, and to about 0.03 electron. A positive imbalance makes Vzz more positive, but uneven p orbitals, which aren't counted, often outweigh it.", "At Mo1, Mo2, Mo3, Se1, Se2, Se3 and Se4, a coarser mesh of k-points may change the gradient by up to a quarter, or by 0.04 × 10²¹ V/m² where it is small.", "Where the asymmetry is near 1, Vzz's sign and axis say little.", "The remaining notes are on the crystal's structure and ground state.", "The crystal's relaxation moved far from the starting structure.", "Its volume ends 7% larger than in the measured structure from which it began, which is beyond the usual error."]}, "run_times": {"this_property": ["r²SCAN single point with electric field gradients, 2 runs (18 atoms): 43 s (245 k-points) and 1.9 min (560 k-points) on 16 vCPUs (AMD EPYC).", "r²SCAN single point (18 atoms, 245 k-points): 64 s on 16 vCPUs (AMD EPYC).", "Together these used 59 vCPU-minutes."]}}